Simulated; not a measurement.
{"formula": "Co(BF4)F", "space_group": "C2/c", "property": "lattice thermal conductivity", "of": {"temperature_K": 300}, "method": {"name": "the phonons' Boltzmann equation with three-phonon, four-phonon and isotope scattering but none by spins, and wave-like tunnelling between branches, on forces from r²SCAN+U", "program": "The DFT code, phono3py 4.13 and FourPhonon 1.3, with our own scripts for the force constants", "known_error": "In our tests near 300 K, some in PBEsol, crystals that were too anharmonic for this method or had imaginary modes came out at 0.3 to 4 times the measured value."}, "notes": ["The crystal is taken as perfectly ordered, and any mixing of its elements on one kind of site, as in a solid solution, would usually lower the conductivity, and greatly if their masses differ widely.", "The forces are those of the antiferromagnetic state that was calculated, at 0 K. Heat that the spins carry is left out, and so is their scattering of phonons. That scattering would lower the lattice's part, above all where the spins are disordered. In our test at 300 K, MnF₂, MnO and MnTe, and NiO and Fe₂O₃ with a U, came out at 0.7 to 1.4 times their measured conductivities, but Cr₂O₃ at 3.4 times.", "An element's sites are numbered in the order in which the structure lists them.", "Wavevectors q are in the reciprocal axes of the conventional cell.", "The remaining notes are on the crystal's structure and ground state.", "In our tests on five chlorides and bromides, the gap in r²SCAN with a U was up to 1.5 eV too narrow. We have tested no fluoride, whose gap may be several eV too narrow.", "r²SCAN+U can choose the wrong magnetic order, or give one to a crystal that really has none."], "caution": "Some of these results are doubtful; see the notes after them.", "values": {"conductivity_W_per_m_K": null}, "structure": {"cell": {"a": 6.788, "b": 8.25, "c": 7.151, "beta": 116.93}, "sites": [["Co", "4a", 0, 0, 0], ["B", "4e", 0, 0.3279, 0.25], ["F", "4e", 0, 0.9159, 0.25], ["F", "8f", 0.0903, 0.2302, 0.1478], ["F", "8f", 0.1658, 0.4259, 0.3982]], "relaxed_in": "r²SCAN+U (U = 2.3 eV on Co)", "starting_structure": "a guess, made by putting other elements into another crystal's structure, and relaxing or resizing it with learned potentials"}, "ground_state": {"method": "r²SCAN+U", "program": "dft", "energy_above_hull_meV_per_atom": 0, "magnetic_order": "antiferromagnetic"}, "notes_on_the_results": {"notes": ["The conductivity isn't settled, since the calculation gives its phonons a mean width of 23.2% of their frequencies, counting none as over 100%, which is too wide for the method, whose limit is 8%. That width may be the method's error, since the crystal has stiff bonds, with phonons up to 1143 cm⁻¹, and where such bonds swing, as in a molecular ion, this method can overstate four-phonon scattering. Without four-phonon scattering, whose calculated rates are unsure once they are so high, the mean width would be 5.7%. The fitted force constants give no imaginary phonon.", "The solution itself came to 0.91 W/(m K), as a mean over directions. That and the figures below may be far off, and count as no values. In our tests, crystals that were too anharmonic mostly came out at 0.4 to 0.9 times their measured conductivities, but CuI at 4 times. The force constants were fitted to the forces in 50 randomly displaced supercells, with Born charges found by perturbation theory with PBEsol+U, on the crystal as relaxed in that, with a U of 3.32 eV on Co.", "By direction, the solution came to 0.82 W/(m K) along a, 0.73 along b and 1.24 along c, and its principal values are 0.73, 0.77 and 1.25. The lowest lies along b.", "The heat capacity is 2.35 MJ/(m³ K). In displacements as large as classical thermal motion's, the cubic forces are 17% of the harmonic ones. The strongest bonds set that figure, which says little of a loosely held atom. Over all the modes, most of which carry little heat, the phonons' widths are on average 23.2% of their frequencies, and would be 5.7% without four-phonon scattering. Four-phonon collisions make 36% of the scattering of those that carry the heat.", "Half of the heat is carried by phonons below 228 cm⁻¹, and nine tenths below 404, in a spectrum that reaches 1143 and whose widest gap runs from 789 to 1005. Half is carried by free paths of over 0.82 nm, in modes that hold 4.6% of the heat capacity. Half is carried by phonons that are faster than 2.2 km/s, and half by those that live longer than 0.33 ps. These medians follow whichever modes still carry the heat, so more scattering can raise them.", "By frequency, in steps of 100 cm⁻¹ from zero, the shares of the heat are 27, 19, 18, 24, 3 and 7%, with 1% above 600. By branch, counted from the lowest at each wavevector, the first 6 carry 6, 7, 2, 8, 1 and 1%, and the other 36 together 74%.", "These are the 8 modes with the largest shares of the heat on this mesh of 490 wavevectors, each with its number of equivalent wavevectors, its frequency, speed and lifetime, and their joint share: branch 4 at q = (1/7, 0, −1/7), ×2, 36 cm⁻¹, 4.7 km/s, 4.4 ps, 5.3%; branch 1 at q = (0, 0, 1/7), ×2, 10 cm⁻¹, 2.2 km/s, 10 ps, 2.6%; branch 2 at q = (1/7, 0, −1/7), ×2, 18 cm⁻¹, 2.9 km/s, 4.0 ps, 1.9%; branch 2 at q = (0, 0, 1/7), ×2, 22 cm⁻¹, 3.3 km/s, 0.91 ps, 0.5%; branch 2 at q = (1/7, 0, −2/7), ×2, 26 cm⁻¹, 2.1 km/s, 2.8 ps, 0.5%; branch 2 at q = (1/7, 3/5, 1/7), ×4, 56 cm⁻¹, 2.1 km/s, 1.6 ps, 0.5%; branch 1 at q = (0, 1/5, 1/7), ×4, 20 cm⁻¹, 2.0 km/s, 1.1 ps, 0.4%; branch 1 at q = (1/7, 1/5, 0), ×4, 16 cm⁻¹, 1.8 km/s, 1.3 ps, 0.4%. The modes nearest Γ also stand for the longer waves that the mesh misses, so their shares, and those of the lowest frequencies, depend on the mesh. The four-phonon rates are sampled at random, so the lifetime and share of a mode that is scattered mostly that way can be far off.", "It would be 76% higher without four-phonon scattering, the same with one isotope of each element, and 2% lower by relaxation times, which treat every collision as resisting the flow. The rise without four-phonon scattering is more than those collisions' share suggests, partly since it rests on modes with little other scattering, which are sampled coarsely. Tunnelling between modes gives 65% of it, or 0.60 W/(m K), which is left out of the shares of the heat above. In grains of 100 nm, whose walls scatter every phonon, it is 0.91 W/(m K), or 100% as much. That includes 0.60 W/(m K) of tunnelling, which was calculated again with the walls' scattering added to the modes' widths. Of the heat in those grains, tunnelling aside, half is carried below 238 cm⁻¹ and nine tenths below 405, and the lowest three branches carry 15%. With tunnelling, the conductivity within such a grain is 0.81 W/(m K) along a, 0.72 along b and 1.22 along c. Tunnelling isn't calculated again for the mean values without four-phonon scattering and with one isotope of each element, but is held at 0.60 W/(m K).", "By the fitted force constants, the lowest optical mode at Γ is 29 cm⁻¹, with 98% of its kinetic energy on F (72% on F3 and 23% on F2); and the lowest mode of the waves that double the cell, at q = (1/2, 1/2, 1/2), is 32 cm⁻¹, with 88% of its kinetic energy on F (58% on F3 and 28% on F2) and 11% on Co. Under 40 cm⁻¹ the fit can be off by tens of cm⁻¹, and can hide a weak instability. A mode can be low because its atoms are heavy, so these shares needn't show which atom is held most loosely.", "At 300 K its phonons are strongly damped. Heat then also shifts their frequencies, which is left out, and can change the value by a third or more. The widths and the four-phonon share may be too high, and the conductivity too low, since the crystal has stiff bonds, with phonons up to 1143 cm⁻¹, and where such bonds swing, as in a molecular ion, this method can overstate four-phonon scattering.", "A separate calculation of its harmonic spectrum, by frozen waves, found no imaginary mode at its own wavevectors."]}, "run_times": {"this_property": ["Drawing of randomly displaced supercells: 3 s on 4 vCPUs (AMD EPYC).", "r²SCAN+U single point, 54 runs (spin-polarised): from 52 s (84 atoms, 4 k-points) to 11 min (140 atoms, 6 k-points) on 16 vCPUs (AMD EPYC), summing to 2.4 h.", "PBEsol+U single point, 2 runs (28 atoms, 32 k-points, spin-polarised): 19 to 23 s each on 4 vCPUs (AMD EPYC).", "PBEsol+U single point (28 atoms, 120 k-points, spin-polarised): 19 s on 16 vCPUs (AMD EPYC).", "PBEsol+U search for the lowest filling of the orbitals (28 atoms, 8 k-points, spin-polarised, light settings): 1.9 min on 4 vCPUs (AMD EPYC).", "PBEsol+U relaxation (28 atoms, 32 k-points, spin-polarised, 7 steps): 44 s on 16 vCPUs (AMD EPYC).", "PBEsol+U single point with band energies, 2 runs (28 atoms, 120 k-points, spin-polarised): 26 s (bands at 39 k-points) and 31 s (bands at 75 k-points) on 16 vCPUs (AMD EPYC).", "PBEsol+U DFPT permittivity and Born charges with their ground state (28 atoms, 32 k-points, further k-points of its own for the field's response, spin-polarised): 3.0 min on 16 vCPUs (AMD EPYC).", "phono3py and FourPhonon, phonon Boltzmann transport with three-phonon scattering and randomly sampled four-phonon processes, after a fit of force constants to given forces (14 atoms, 490 three-phonon q-points): 4.8 min on 16 vCPUs (AMD EPYC).", "Together these used 40 vCPU-hours."]}}